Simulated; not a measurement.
{"formula": "KBS2", "space_group": "R-3c", "property": "phonon spectrum", "method": {"name": "harmonic phonons by finite displacements in r²SCAN", "program": "The DFT code for the forces and phonopy 4.13 for the interpolation, with our own scripts for the force constants and sums", "known_error": "In our tests of r²SCAN on insulators without moments, the highest optical frequency at Γ, without any longitudinal shift, was typically 1.3% from the measured one (91 crystals) and the entropy at 298 K 1.2% (62), with nine in ten within about 6 and 4%, but one soft polar mode was 30% too low."}, "notes": ["The force constants are from frozen waves at 4 distinct wavevectors, on a superlattice that is at least 16 Å across.", "The LO–TO splitting is from Born charges and ε∞ found by perturbation theory with r²SCAN.", "The sums over the modes are given whether or not the crystal survives to each temperature, and leave out anharmonicity and thermal expansion.", "An instability between the calculated wavevectors could be missed, as could a weak one to a uniform strain.", "The Debye temperature is that of a Debye spectrum with the same mean frequency, and can lie far from the usual one, which rests on the sound waves.", "The dispersion's lines are in the reciprocal axes of the conventional cell, and run from Γ up to the wave that doubles the primitive cell. A point with * is interpolated, which is least sure for the lowest branches, and can make a real mode imaginary. At ζ = 0 the longitudinal modes have their shift for that direction.", "Wavevectors q are in the reciprocal axes of the conventional cell. After ≡ comes the shortest equivalent one.", "The remaining notes are on the crystal's structure and ground state.", "The gap in r²SCAN is typically 20 to 30% too narrow, by our tests."], "values": {"has_imaginary_modes": false, "highest_frequency_cm-1": 952, "optical_frequencies_at_gamma_cm-1": [38, 44, 51, 51, 63, 63, 64, 64, 72, 78, 78, 83, 83, 90, 90, 91, 91, 96, 100, 111, 119, 119, 119, 122, 124, 128, 128, 131, 136, 143, 143, 144, 144, 196, 196, 198, 198, 245, 245, 246, 246, 280, 281, 314, 314, 392, 398, 430, 430, 430, 430, 432, 432, 478, 478, 479, 479, 784, 784, 881, 881, 886, 886, 896, 896, 903, 903, 943, 952], "frequencies_at_zone_boundary_cm-1": {"q = (0, 1/2, 1) ≡ (1/2, 1/2, 0)": [24, 37, 43, 44, 47, 48, 51, 55, 58, 73, 74, 75, 76, 80, 85, 86, 89, 89, 90, 90, 105, 108, 109, 113, 119, 121, 123, 129, 130, 130, 135, 138, 140, 141, 141, 142, 191, 195, 198, 200, 246, 246, 246, 246, 281, 281, 312, 313, 393, 399, 428, 430, 430, 430, 431, 432, 478, 479, 479, 479, 784, 784, 879, 885, 890, 897, 897, 900, 912, 921, 942, 945], "q = (1/2, 0, 1/2)": [33, 33, 42, 42, 53, 53, 56, 56, 62, 62, 68, 68, 76, 76, 79, 79, 80, 80, 100, 100, 107, 107, 113, 113, 116, 116, 122, 122, 131, 131, 135, 135, 142, 142, 150, 150, 194, 194, 199, 199, 245, 245, 246, 246, 281, 281, 313, 313, 396, 396, 430, 430, 430, 430, 431, 431, 478, 478, 479, 479, 784, 784, 881, 881, 896, 896, 899, 899, 902, 902, 943, 943], "q = (0, 0, 3/2) ≡ (0, 1, 1/2)": [41, 41, 41, 41, 52, 52, 60, 60, 63, 63, 63, 63, 72, 72, 89, 89, 89, 89, 105, 105, 105, 105, 116, 116, 116, 116, 122, 122, 133, 133, 133, 133, 138, 138, 146, 146, 194, 194, 194, 194, 246, 246, 246, 246, 282, 282, 312, 312, 397, 397, 430, 430, 430, 430, 431, 431, 479, 479, 479, 479, 784, 784, 894, 894, 894, 894, 902, 902, 902, 902, 938, 938]}, "dispersion_cm-1": {"(ζ, 0, 0)": {"ζ = 0": [0, 0, 0, 38, 44, 51, 51, 63, 64, 64, 64, 72, 78, 78, 83, 83, 90, 90, 91, 96, 97, 100, 111, 119, 119, 121, 122, 124, 128, 128, 131, 136, 143, 144, 144, 162, 196, 199, 199, 199, 245, 245, 246, 246, 280, 281, 314, 314, 392, 398, 430, 430, 430, 430, 432, 432, 478, 478, 479, 479, 784, 784, 881, 886, 886, 896, 896, 899, 903, 930, 943, 952], "ζ = 3/4*": [29, 35, 43, 46, 49, 51, 51, 54, 59, 67, 70, 76, 81, 83, 84, 87, 88, 89, 90, 91, 102, 107, 110, 115, 119, 120, 124, 127, 131, 131, 132, 139, 139, 140, 144, 145, 192, 192, 199, 200, 244, 244, 247, 247, 281, 282, 312, 312, 393, 399, 428, 429, 430, 431, 431, 431, 478, 479, 479, 479, 784, 784, 882, 885, 890, 894, 899, 900, 910, 924, 939, 945], "ζ = 3/2": [24, 37, 43, 44, 47, 48, 51, 55, 58, 73, 74, 75, 76, 80, 85, 86, 89, 89, 90, 90, 105, 108, 109, 113, 119, 121, 123, 129, 130, 130, 135, 138, 140, 141, 141, 142, 191, 195, 198, 200, 246, 246, 246, 246, 281, 281, 312, 313, 393, 399, 428, 430, 430, 430, 431, 432, 478, 479, 479, 479, 784, 784, 879, 885, 890, 897, 897, 900, 912, 921, 942, 945]}, "(ζ, ζ, 0)": {"ζ = 0": [0, 0, 0, 38, 44, 51, 51, 63, 64, 64, 64, 72, 78, 78, 83, 83, 90, 90, 91, 96, 97, 100, 111, 119, 119, 121, 122, 124, 128, 128, 131, 136, 143, 144, 144, 162, 196, 199, 199, 199, 245, 245, 246, 246, 280, 281, 314, 314, 392, 398, 430, 430, 430, 430, 432, 432, 478, 478, 479, 479, 784, 784, 881, 886, 886, 896, 896, 899, 903, 930, 943, 952], "ζ = 1/3*": [19, 28, 42, 45, 46, 48, 56, 57, 59, 67, 70, 74, 78, 80, 81, 86, 87, 89, 90, 93, 102, 107, 112, 113, 120, 121, 122, 127, 129, 130, 133, 139, 141, 142, 142, 147, 193, 196, 198, 200, 245, 246, 246, 246, 281, 281, 312, 314, 393, 398, 429, 430, 430, 430, 431, 432, 478, 479, 479, 479, 784, 784, 881, 884, 889, 897, 897, 901, 905, 926, 944, 945], "ζ = 1/2": [24, 37, 43, 44, 47, 48, 51, 55, 58, 73, 74, 75, 76, 80, 85, 86, 89, 89, 90, 90, 105, 108, 109, 113, 119, 121, 123, 129, 130, 130, 135, 138, 140, 141, 141, 142, 191, 195, 198, 200, 246, 246, 246, 246, 281, 281, 312, 313, 393, 399, 428, 430, 430, 430, 431, 432, 478, 479, 479, 479, 784, 784, 879, 885, 890, 897, 897, 900, 912, 921, 942, 945]}, "(0, 0, ζ)": {"ζ = 0": [0, 0, 0, 38, 49, 51, 51, 63, 63, 64, 64, 72, 78, 78, 83, 83, 90, 90, 91, 91, 96, 101, 111, 119, 119, 119, 123, 124, 128, 128, 131, 143, 143, 144, 144, 168, 196, 196, 199, 199, 245, 245, 246, 246, 280, 281, 314, 314, 393, 398, 430, 430, 430, 430, 432, 432, 478, 478, 479, 479, 784, 784, 881, 881, 886, 886, 896, 896, 903, 903, 943, 952], "ζ = 3/4*": [41, 41, 47, 47, 48, 51, 51, 52, 60, 64, 64, 75, 75, 77, 77, 82, 92, 92, 93, 97, 103, 103, 108, 117, 118, 118, 123, 127, 127, 135, 135, 136, 139, 142, 142, 152, 192, 192, 201, 201, 242, 242, 248, 248, 280, 282, 312, 312, 394, 398, 429, 429, 430, 431, 431, 431, 478, 478, 479, 479, 784, 785, 881, 881, 893, 893, 899, 899, 912, 912, 938, 946], "ζ = 3/2": [41, 41, 41, 41, 52, 52, 60, 60, 63, 63, 63, 63, 72, 72, 89, 89, 89, 89, 105, 105, 105, 105, 116, 116, 116, 116, 122, 122, 133, 133, 133, 133, 138, 138, 146, 146, 194, 194, 194, 194, 246, 246, 246, 246, 282, 282, 312, 312, 397, 397, 430, 430, 430, 430, 431, 431, 479, 479, 479, 479, 784, 784, 894, 894, 894, 894, 902, 902, 902, 902, 938, 938]}}, "density_of_states": {"bin_width_cm-1": 50, "percent_of_modes": [7, 20, 22, 6, 6, 3, 3, 3, 8, 6, 0, 0, 0, 0, 0, 3, 0, 8, 6, 0]}, "mean_frequency_cm-1": 308, "mean_frequency_by_element_cm-1": {"K": 103, "B": 642, "S": 244}, "debye_temperature_of_the_mean_frequency_K": 592, "widest_gap_cm-1": 304, "branch_groups": [{"branches": 36, "range_cm-1": [0, 168], "kinetic_energy_percent": {"K": 49, "S": 47}}, {"branches": 4, "range_cm-1": [191, 201], "kinetic_energy_percent": {"S": 93}}, {"branches": 4, "range_cm-1": [242, 248], "kinetic_energy_percent": {"S": 84, "B": 14}}, {"branches": 2, "range_cm-1": [280, 282], "kinetic_energy_percent": {"S": 83, "B": 16}}, {"branches": 2, "range_cm-1": [311, 314], "kinetic_energy_percent": {"S": 86, "B": 14}}, {"branches": 2, "range_cm-1": [392, 399], "kinetic_energy_percent": {"B": 84, "S": 16}}, {"branches": 6, "range_cm-1": [428, 432], "kinetic_energy_percent": {"B": 62, "S": 38}}, {"branches": 4, "range_cm-1": [478, 479], "kinetic_energy_percent": {"S": 99}}, {"branches": 2, "range_cm-1": [783, 785], "kinetic_energy_percent": {"B": 76, "S": 24}}, {"branches": 10, "range_cm-1": [879, 952], "kinetic_energy_percent": {"B": 84, "S": 16}}], "zero_point_energy_meV_per_atom": 57.3, "vibrational_free_energy_meV_per_atom": {"50 K": 56, "100 K": 52, "200 K": 34, "298 K": 8, "600 K": -110, "1000 K": -323}, "vibrational_entropy_J_per_K_mol_atoms": {"50 K": 4.7, "100 K": 11.7, "200 K": 22.1, "298 K": 29.6, "600 K": 44.7, "1000 K": 56.9}, "isochoric_heat_capacity_J_per_K_mol_atoms": {"50 K": 7.4, "100 K": 12.6, "200 K": 17.4, "298 K": 19.9, "600 K": 23.1, "1000 K": 24.2}, "isochoric_specific_heat_at_298_K_J_per_g_K": 0.699, "mean_on_site_force_constant_N_per_m": {"K": 28, "B": 316, "S": 196}, "rms_displacement_along_one_axis_at_298_K_Å": {"K": 0.183, "B": 0.153, "S": 0.182}, "rms_displacement_along_one_axis_at_0_K_Å": {"K": 0.071, "B": 0.067, "S": 0.067}, "rms_displacement_by_axis_at_298_K_Å": {"K": {"c": 0.186, "perpendicular to c": 0.181}, "B": {"c": 0.182, "perpendicular to c": 0.137}, "S": {"c": 0.244, "perpendicular to c": 0.14}}}, "structure": {"cell": {"a": 15.622, "c": 8.484}, "sites": [["K", "18e", 0.4509, 0, 0.25], ["B", "18e", 0.1152, 0, 0.25], ["S", "18e", 0.2285, 0, 0.25], ["S", "18e", 0.8806, 0, 0.25]], "relaxed_in": "r²SCAN", "starting_structure": "a measured one from the Crystallography Open Database"}, "ground_state": {"method": "r²SCAN", "program": "dft", "energy_above_hull_meV_per_atom": 0, "magnetic_order": "none"}, "notes_on_the_results": {"notes": ["The optical frequencies at Γ are without the shift of the longitudinal modes, which takes none above the highest.", "The zone's boundary is listed only where a wave doubles the cell. The softest mode there has 66% of its kinetic energy on S and 30% on K, and moves the atoms mostly along c. S moves furthest."]}, "run_times": {"this_property": ["r²SCAN single point (24 atoms, 32 k-points): 30 s on 4 vCPUs (AMD EPYC).", "r²SCAN single point, 60 runs: from 11 s (24 atoms, 32 k-points) to 31 s (48 atoms, 16 k-points) on 16 vCPUs, summing to 20 min.", "r²SCAN DFPT permittivity and Born charges with their ground state (24 atoms, 3×3×3 k-mesh, further k-points of its own for the field's response): 23 s on 16 vCPUs (AMD EPYC).", "phonopy, phonon spectrum and thermal properties from given force constants (24 atoms): 5 s on 4 vCPUs (AMD EPYC).", "phonopy, phonon density of states from given force constants (24 atoms): 3 s on 4 vCPUs (AMD EPYC).", "phonopy, phonon dispersion from given force constants (24 atoms): 2 s on 4 vCPUs (AMD EPYC).", "Together these used 5.5 vCPU-hours."]}}